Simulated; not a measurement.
{"formula": "Sc2RuCuGa4", "space_group": "Amm2", "property": "Bader charges", "method": {"name": "r²SCAN, with Bader's analysis of the density", "program": "our DFT code", "known_error": "In our tests on over 100 crystals, our DFT code's and VASP's mean charges of an element differed by 0.01 e in the median, and by about 0.3 e at most, in perchlorates, where our DFT code's match a calculation with all the electrons."}, "notes": ["Sites are numbered by element in the order of the structure's list, and are given only where an element's atoms differ by 0.05 e or more.", "A Bader charge is not an oxidation state: in a salt it's usually smaller, and in an alloy it also counts how the atoms share the space.", "Our own script averages the atoms' charges, and gives any maximum of the density on a bond between two like atoms of a non-metal or metalloid to those atoms.", "Electrons between the atoms, as in an electride, count as an atom's unless the density has a maximum there."], "structure": {"cell": {"a": 6.569, "b": 4.073, "c": 9.725}, "sites": [["Sc", "2a", 0, 0, 0], ["Sc", "2b", 0.5, 0, 0.1553], ["Ru", "2a", 0, 0, 0.2837], ["Cu", "2b", 0.5, 0, 0.8688], ["Ga", "4c", 0.2045, 0, 0.7085], ["Ga", "4c", 0.3062, 0, 0.4426]], "relaxed_in": "r²SCAN", "starting_structure": "a calculated one from the Open Quantum Materials Database"}, "values": {"mean_charges_e": {"Sc": 1.57, "Ru": -1.26, "Cu": -0.75, "Ga": -0.28}, "charges_of_unlike_sites_e": {"Sc1": 1.6, "Sc2": 1.54, "Ga1": -0.22, "Ga2": -0.34}, "mean_basin_volumes_Å3": {"Sc": 11.5, "Ru": 21.3, "Cu": 16.1, "Ga": 17.4}}, "ground_state": {"method": "r²SCAN", "program": "our DFT code", "energy_above_hull_meV_per_atom": 28, "magnetic_order": "none"}, "run_times": {"this_property": ["Our DFT code, r²SCAN single point with Bader charges (8 atoms, 750 k-points): 56 s on 4 vCPUs (AMD EPYC)."]}}